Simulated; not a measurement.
{"formula": "CuHg2AlS4", "space_group": "I-4", "property": "effective masses", "method": {"name": "r²SCAN without spin–orbit coupling or phonons, as the bare bands' conductivity masses, averaged over each edge's carriers at 300 K", "program": "The DFT code and BoltzTraP2 26.3.1"}, "notes": ["A carrier's mass is the harmonic mean over directions.", "The distance to the next band is the least at one k-point, among the states within 0.1 eV of the edge.", "Spin–orbit coupling on its heavy atoms can change the masses markedly.", "Spin–orbit coupling splits a degenerate valence top, and can make the holes' density-of-states mass lighter.", "The remaining notes are on the crystal's structure and ground state.", "r²SCAN puts Cu's and Ag's filled d levels too high, so such a compound's gap is typically 0.6 to 1.1 eV too narrow, and can close."], "caution": "Some of these results are doubtful; see the notes after them.", "values": {"electron_mass_mₑ": 0.13, "electron_masses_by_direction_mₑ": {"in the ab plane": 0.12, "along c": 0.15}, "electron_density_of_states_mass_mₑ": 0.12, "effective_density_of_conduction_states_at_300_K_per_cm3": 9.9e+17, "conduction_bottom_at": "Γ", "distance_to_the_next_conduction_band_eV": 1.67, "hole_mass_mₑ": 1.2, "hole_masses_by_direction_mₑ": {"in the ab plane": 1.1, "along c": 1.2}, "hole_density_of_states_mass_mₑ": 2.3, "effective_density_of_valence_states_at_300_K_per_cm3": 8.6e+19, "valence_top_at": "Γ", "distance_to_the_next_valence_band_eV": 0.0}, "structure": {"cell": {"a": 5.647, "c": 10.941}, "sites": [["Cu", "2a", 0, 0, 0], ["Hg", "2b", 0, 0, 0.5], ["Hg", "2c", 0, 0.5, 0.25], ["Al", "2d", 0, 0.5, 0.75], ["S", "8g", 0.2056, 0.2531, 0.8745]], "relaxed_in": "r²SCAN", "starting_structure": "a calculated one from the Alexandria database"}, "ground_state": {"method": "r²SCAN", "program": "dft", "energy_above_hull_meV_per_atom": 16, "magnetic_order": "none"}, "notes_on_the_results": {"notes": ["Two bands meet at the valence top.", "The gap of these bands, 0.50 eV, is well under HSE06's with spin–orbit coupling, 1.32, so a light band's mass is probably too light."], "on_the_method": {"known_error": "These bands' gap is far from HSE06's, which our tests don't cover, and a light band's mass can then be off by a factor of two or more."}}, "run_times": {"this_property": ["r²SCAN single point with band energies, 2 runs (8 atoms, 128 k-points): 22 s (bands at 49 k-points) and 25 s (bands at 128 k-points) on 4 vCPUs.", "r²SCAN single point with band energies, 4 runs (8 atoms, 128 k-points): from 11 s (bands at 277 k-points) to 22 s (bands at 268 k-points) on 16 vCPUs, summing to 57 s.", "BoltzTraP2, band interpolation and Boltzmann transport (8 atoms, 4 bands, 698 irreducible k-points): 23 s on 4 vCPUs (Intel Xeon).", "Together these used 20 vCPU-minutes."]}}